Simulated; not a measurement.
{"material": "amorphous Mg₀.₉Ta₀.₁O₀.₇N₀.₃ on InGaAs₂", "family": "amorphous insulators on silicon, germanium and other cubic channels", "design": {"channel": "InGaAs2", "host": "Mg", "guest": "Ta", "share": 0.1, "nitrogen": 0.3}, "what": "one periodic stack of amorphous Mg₀.₉Ta₀.₁O₀.₇N₀.₃ and InGaAs₂(001), with two interfaces", "formula": "Ga24In24Mg82Ta9As40N31O70", "method": "A stack is periodic, with two abrupt interfaces on InGaAs₂(001), and has no native oxide, interlayer, hydrogen or fixed charge. Both of the channel's faces end in Ga and In. The insulator has just enough extra anions to take the electrons of the faces' cut bonds. The channel is an unstrained, ordered cell of eight atoms, and not a random alloy. The insulator was melted and quenched between the faces by the learned potential PET-MAD, with every mass set to 25 u, under restraints that keep the channel whole, its back bonds free of anions, the anions apart and the film unpolarised. Then r²SCAN relaxed it for up to about eight steps at one k-point, with the channel's inner planes held, and lined up the two sides by the potentials at their atoms. The insulator's edges are medians over 6 cells of the glass alone, which PET-MAD quenched and r²SCAN relaxed. They are from PBE0 with 1/ε∞ of exact exchange, in one snapshot of PET-MAD's zero-point and 300 K vibrations. The channel's edges are HSE06's at r²SCAN's lattice, with the valence edge raised as spin–orbit coupling raises r²SCAN's. The code is our DFT code, but for the channel's lattice and spin–orbit shift and the glass's ε∞, which are VASP's.", "check_against_measurements": {"summary": "This method failed its check, against internal photoemission from one group on 12 channels and photoemission from seven groups on silicon. Between channels, a change in the insulator's conduction edge over the channel's valence edge was 0.68 eV off (root mean square), where 0.5 was allowed and predicting no change gives 0.70. A change of insulator was 0.69 eV off for electrons, against 0.64, and 0.87 for holes, against 0.92. Without silica, both were about twice as far off as predicting no change. Against internal photoemission, the conduction edges of insulators other than silica lay 0.5 eV too low on silicon, on average, and 0.5 eV too high on germanium. Barriers for holes were 0.7 eV too high on average, and Al₂O₃'s and HfO₂'s on silicon 0.9 to 2.3 eV too high. Nine of the alloy channels weren't compared, SiGe among them. The channel's gap, which the barrier for electrons subtracts, is unchecked, as are the density, the permittivity and the bonds.", "properties": {}}, "caveats": ["The potential feels no long-range field, and it sets where the ions near the interface end up, and so the interface's dipole. Melting eight pairs again in r²SCAN moved their mean barriers by up to 0.7 eV, and the standard errors leave that out.", "A stack has a gap if r²SCAN gives it over 0.3 eV at its one k-point. The others are averaged in, and the mean is unsound if they are the majority.", "By our own rule, a cell is partly crystallised if its cations' strongest Bragg peak is over half a perfect crystal's. Glassy ones have 0.15 to 0.4 of it, and some lie between.", "The hybrid's gaps of these glasses can miss those of real films by about 2 eV either way. Silica's is 9.9 eV against a measured 8.9 (Afanas'ev and Stesmans, 2000)."], "this_stack": {"electron_barrier_ev": 2.092, "hole_barrier_ev": 1.526, "r2scan_gap_at_one_k_point_ev": 1.138}, "mean_of_all_stacks": {"electron_barrier_ev": 1.885, "hole_barrier_ev": 1.733, "percent_with_a_gap": 90.0}, "partly_crystallised": false, "strongest_bragg_peak_of_the_cations": 0.15, "mean_atom_of_the_channel_faces": {"bonds_to_insulator_anions": 1.875, "bonds_to_insulator_cations": 0.438, "bonds_along_the_face": 0.125, "share_with_under_four_bonds": 0.125}, "largest_force_left_ev_angstrom": 0.034, "quench_ps": 14.4, "structure_from_learned_potential": {"lattice_angstrom": [[11.782, 0.0, 0.0], [0.0, 11.782, 0.0], [0.0, 0.0, 34.609]], "sites_fractional": [["Ga", 0.0275, 0.0289, 0.4288], ["In", 0.2275, 0.2136, 0.4169], ["Ga", 0.0126, 0.5361, 0.4185], ["In", 0.2313, 0.7384, 0.4211], ["Ga", 0.4988, 0.0354, 0.4214], ["In", 0.7468, 0.2312, 0.4255], ["Ga", 0.5624, 0.4815, 0.4391], ["In", 0.7425, 0.7533, 0.4328], ["As", 0.1212, 0.384, 0.384], ["As", 0.3871, 0.1361, 0.3746], ["As", 0.1077, 0.8786, 0.3815], ["As", 0.4, 0.62, 0.3918], ["As", 0.6296, 0.3742, 0.3832], ["As", 0.8969, 0.1276, 0.3841], ["As", 0.6059, 0.875, 0.3878], ["As", 0.8772, 0.6436, 0.3803], ["Ga", 0.0024, 0.2544, 0.3404], ["In", 0.2465, 0.9954, 0.3387], ["Ga", 0.9994, 0.7543, 0.3382], ["In", 0.2638, 0.5096, 0.3426], ["Ga", 0.5091, 0.2621, 0.3379], ["In", 0.7503, 0.9965, 0.3436], ["Ga", 0.4971, 0.7469, 0.3434], ["In", 0.7554, 0.5052, 0.3398], ["As", 0.1151, 0.125, 0.2979], ["As", 0.385, 0.375, 0.2979], ["As", 0.1151, 0.625, 0.2979], ["As", 0.385, 0.875, 0.2979], ["As", 0.6151, 0.125, 0.2979], ["As", 0.885, 0.375, 0.2979], ["As", 0.6151, 0.625, 0.2979], ["As", 0.885, 0.875, 0.2979], ["Ga", 0.0, 0.0, 0.2553], ["In", 0.25, 0.25, 0.2553], ["Ga", 0.0, 0.5, 0.2553], ["In", 0.25, 0.75, 0.2553], ["Ga", 0.5, 0.0, 0.2553], ["In", 0.75, 0.25, 0.2553], ["Ga", 0.5, 0.5, 0.2553], ["In", 0.75, 0.75, 0.2553], ["As", 0.1151, 0.375, 0.2128], ["As", 0.385, 0.125, 0.2128], ["As", 0.1151, 0.875, 0.2128], ["As", 0.385, 0.625, 0.2128], ["As", 0.6151, 0.375, 0.2128], ["As", 0.885, 0.125, 0.2128], ["As", 0.6151, 0.875, 0.2128], ["As", 0.885, 0.625, 0.2128], ["Ga", 0.0, 0.25, 0.1702], ["In", 0.25, 0.0, 0.1702], ["Ga", 0.0, 0.75, 0.1702], ["In", 0.25, 0.5, 0.1702], ["Ga", 0.5, 0.25, 0.1702], ["In", 0.75, 0.0, 0.1702], ["Ga", 0.5, 0.75, 0.1702], ["In", 0.75, 0.5, 0.1702], ["As", 0.1151, 0.125, 0.1277], ["As", 0.385, 0.375, 0.1277], ["As", 0.1151, 0.625, 0.1277], ["As", 0.385, 0.875, 0.1277], ["As", 0.6151, 0.125, 0.1277], ["As", 0.885, 0.375, 0.1277], ["As", 0.6151, 0.625, 0.1277], ["As", 0.885, 0.875, 0.1277], ["Ga", 0.006, 0.9979, 0.0853], ["In", 0.2568, 0.2422, 0.0838], ["Ga", 0.9976, 0.5037, 0.0838], ["In", 0.2452, 0.7537, 0.0873], ["Ga", 0.5073, 0.9965, 0.0837], ["In", 0.7495, 0.2486, 0.086], ["Ga", 0.4973, 0.5013, 0.086], ["In", 0.75, 0.7475, 0.0834], ["As", 0.1232, 0.3766, 0.0434], ["As", 0.387, 0.1063, 0.0367], ["As", 0.1239, 0.8772, 0.0409], ["As", 0.3778, 0.6262, 0.0478], ["As", 0.6181, 0.3775, 0.0423], ["As", 0.8937, 0.13, 0.0441], ["As", 0.6193, 0.872, 0.0368], ["As", 0.8822, 0.6265, 0.0384], ["Ga", 0.9901, 0.2796, 0.0018], ["In", 0.3, 0.9301, 0.9946], ["Ga", 0.0189, 0.7441, 0.9962], ["In", 0.2306, 0.5261, 0.0021], ["Ga", 0.5246, 0.2296, 0.0049], ["In", 0.7906, 0.9812, 0.0017], ["Ga", 0.4778, 0.7432, 0.9994], ["In", 0.7717, 0.4721, 0.9965], ["Ta", 0.7155, 0.0643, 0.6629], ["O", 0.3629, 0.8774, 0.5256], ["Mg", 0.421, 0.7771, 0.8967], ["O", 0.6742, 0.478, 0.9443], ["Mg", 0.7141, 0.551, 0.8131], ["Mg", 0.4128, 0.5812, 0.7674], ["N", 0.2101, 0.0526, 0.5358], ["O", 0.9963, 0.7518, 0.7589], ["O", 0.3, 0.6362, 0.5746], ["O", 0.9588, 0.9831, 0.4749], ["O", 0.544, 0.5379, 0.8009], ["Ta", 0.5863, 0.3937, 0.5988], ["N", 0.3768, 0.8002, 0.9618], ["Mg", 0.6481, 0.3336, 0.9195], ["Mg", 0.604, 0.3058, 0.6831], ["N", 0.4424, 0.4557, 0.5961], ["O", 0.0852, 0.8856, 0.6921], ["Mg", 0.9935, 0.1916, 0.8033], ["Mg", 0.458, 0.2096, 0.9105], ["Mg", 0.5793, 0.0821, 0.4912], ["Mg", 0.7339, 0.2272, 0.769], ["Mg", 0.5265, 0.8437, 0.5267], ["Mg", 0.0753, 0.9245, 0.5652], ["O", 0.5647, 0.2171, 0.9552], ["N", 0.2882, 0.1948, 0.9058], ["Mg", 0.2165, 0.2106, 0.564], ["O", 0.9349, 0.4677, 0.4572], ["Mg", 0.6571, 0.3275, 0.5105], ["Mg", 0.0461, 0.4332, 0.5606], ["Mg", 0.0728, 0.6107, 0.5032], ["O", 0.994, 0.9028, 0.6171], ["N", 0.7529, 0.2162, 0.6779], ["N", 0.908, 0.271, 0.7559], ["Mg", 0.0453, 0.3693, 0.6377], ["Mg", 0.0846, 0.7269, 0.7051], ["O", 0.0983, 0.6429, 0.4471], ["Mg", 0.0078, 0.0273, 0.6573], ["Mg", 0.292, 0.4713, 0.5582], ["Mg", 0.6245, 0.9657, 0.743], ["O", 0.5089, 0.7139, 0.6398], ["O", 0.7871, 0.7357, 0.9066], ["O", 0.184, 0.0297, 0.6502], ["Mg", 0.8554, 0.844, 0.7114], ["Mg", 0.2727, 0.0974, 0.7826], ["N", 0.0709, 0.7678, 0.5322], ["O", 0.4064, 0.07, 0.815], ["Mg", 0.5161, 0.5557, 0.6666], ["Mg", 0.3252, 0.3767, 0.6371], ["O", 0.9406, 0.8749, 0.969], ["O", 0.9328, 0.5518, 0.8942], ["N", 0.8333, 0.5333, 0.7666], ["Ta", 0.2321, 0.0429, 0.8982], ["Mg", 0.333, 0.9794, 0.5714], ["O", 0.7926, 0.9496, 0.8667], ["Mg", 0.9563, 0.2137, 0.5778], ["O", 0.7657, 0.238, 0.8978], ["O", 0.5653, 0.2009, 0.5289], ["Mg", 0.438, 0.282, 0.5059], ["Mg", 0.8004, 0.9125, 0.5087], ["Mg", 0.0363, 0.0125, 0.9513], ["O", 0.5008, 0.6346, 0.7204], ["O", 0.9168, 0.5519, 0.5294], ["O", 0.7246, 0.0398, 0.6082], ["O", 0.1225, 0.399, 0.9079], ["Mg", 0.0245, 0.4436, 0.8644], ["N", 0.9119, 0.3789, 0.5974], ["O", 0.4388, 0.2659, 0.7849], ["Mg", 0.7004, 0.7378, 0.5811], ["Mg", 0.0896, 0.2626, 0.7341], ["Mg", 0.7087, 0.0814, 0.8923], ["O", 0.251, 0.7097, 0.7242], ["Mg", 0.9632, 0.9756, 0.8575], ["Mg", 0.7649, 0.5674, 0.9038], ["O", 0.648, 0.3402, 0.7359], ["Mg", 0.173, 0.3481, 0.4999], ["Ta", 0.1974, 0.8721, 0.647], ["Mg", 0.8271, 0.8806, 0.9249], ["Mg", 0.6933, 0.7959, 0.8634], ["Ta", 0.2298, 0.4852, 0.7082], ["N", 0.7379, 0.8382, 0.7572], ["N", 0.8451, 0.9964, 0.6854], ["O", 0.9377, 0.3259, 0.837], ["N", 0.5687, 0.6955, 0.5493], ["Ta", 0.275, 0.9912, 0.4883], ["Mg", 0.1114, 0.2367, 0.915], ["Mg", 0.4452, 0.9144, 0.8261], ["Mg", 0.5887, 0.7446, 0.7492], ["N", 0.1552, 0.1, 0.4548], ["Mg", 0.0372, 0.8899, 0.7883], ["O", 0.3096, 0.1093, 0.726], ["Mg", 0.9265, 0.5709, 0.7183], ["Mg", 0.9596, 0.7445, 0.6307], ["Mg", 0.8608, 0.2112, 0.9418], ["O", 0.6743, 0.443, 0.553], ["Mg", 0.2452, 0.5778, 0.8452], ["Mg", 0.3814, 0.7078, 0.6854], ["N", 0.3402, 0.8711, 0.6722], ["O", 0.5605, 0.1418, 0.871], ["O", 0.894, 0.6997, 0.6828], ["Mg", 0.1737, 0.1889, 0.6558], ["O", 0.578, 0.236, 0.6091], ["Mg", 0.1108, 0.633, 0.779], ["O", 0.3049, 0.9257, 0.868], ["N", 0.3223, 0.4409, 0.7511], ["N", 0.1768, 0.3433, 0.6877], ["N", 0.4166, 0.0516, 0.4692], ["O", 0.3353, 0.4406, 0.8486], ["O", 0.162, 0.4944, 0.5225], ["N", 0.898, 0.3711, 0.97], ["O", 0.6318, 0.1044, 0.4392], ["Mg", 0.7963, 0.5739, 0.6533], ["O", 0.6927, 0.4719, 0.8637], ["N", 0.8511, 0.7586, 0.4806], ["O", 0.0256, 0.1943, 0.6298], ["O", 0.2009, 0.987, 0.9487], ["Mg", 0.7811, 0.9654, 0.8023], ["O", 0.1234, 0.7111, 0.6466], ["Ta", 0.5401, 0.1613, 0.8159], ["O", 0.7939, 0.04, 0.9433], ["Mg", 0.8162, 0.3402, 0.6435], ["O", 0.0299, 0.8222, 0.8456], ["O", 0.7865, 0.6955, 0.8307], ["Mg", 0.0432, 0.1039, 0.5093], ["O", 0.0563, 0.1266, 0.7054], ["O", 0.4689, 0.0136, 0.6012], ["Mg", 0.9255, 0.3441, 0.4933], ["N", 0.6541, 0.4567, 0.6457], ["N", 0.3258, 0.5432, 0.6674], ["O", 0.5381, 0.8404, 0.863], ["Mg", 0.4142, 0.9874, 0.7105], ["O", 0.6402, 0.9662, 0.5228], ["N", 0.106, 0.6322, 0.9706], ["Mg", 0.5844, 0.5628, 0.5143], ["O", 0.6489, 0.2967, 0.8142], ["Mg", 0.9197, 0.7004, 0.8666], ["O", 0.9417, 0.0248, 0.804], ["N", 0.1964, 0.9384, 0.7727], ["Mg", 0.494, 0.8894, 0.6417], ["Mg", 0.5522, 0.3886, 0.7762], ["Mg", 0.4386, 0.1629, 0.6316], ["Mg", 0.015, 0.4991, 0.9412], ["Mg", 0.9091, 0.721, 0.5417], ["O", 0.4424, 0.2834, 0.6748], ["Mg", 0.2971, 0.3927, 0.9038], ["Mg", 0.7763, 0.3307, 0.8516], ["Ta", 0.2968, 0.8124, 0.7639], ["N", 0.5222, 0.4185, 0.4853], ["N", 0.0454, 0.2733, 0.5278], ["Mg", 0.2508, 0.6767, 0.9407], ["O", 0.2903, 0.2208, 0.6151], ["O", 0.0917, 0.519, 0.8193], ["Mg", 0.9496, 0.4242, 0.7903], ["O", 0.5592, 0.6258, 0.979], ["O", 0.2044, 0.8575, 0.4668], ["O", 0.8112, 0.8403, 0.5603], ["O", 0.9538, 0.0533, 0.5553], ["O", 0.0208, 0.1773, 0.9596], ["O", 0.8296, 0.6479, 0.6038], ["Mg", 0.8406, 0.7085, 0.7782], ["N", 0.4553, 0.8664, 0.7622], ["Mg", 0.3649, 0.269, 0.7242], ["O", 0.3023, 0.3142, 0.5309], ["Mg", 0.2175, 0.5954, 0.6213], ["Mg", 0.8321, 0.5811, 0.4795], ["O", 0.1634, 0.2318, 0.7873], ["O", 0.7836, 0.2777, 0.4814], ["O", 0.1676, 0.442, 0.6039], ["O", 0.8814, 0.453, 0.6813], ["O", 0.4907, 0.3823, 0.9063], ["Mg", 0.6015, 0.0881, 0.5719], ["N", 0.0755, 0.0686, 0.8889], ["N", 0.3397, 0.5117, 0.9521], ["O", 0.263, 0.6949, 0.8862], ["N", 0.2714, 0.7038, 0.8042], ["Mg", 0.2858, 0.3518, 0.8017], ["Mg", 0.8018, 0.3959, 0.7278], ["N", 0.6515, 0.0783, 0.7874], ["Mg", 0.0243, 0.8248, 0.4779], ["O", 0.4988, 0.6181, 0.8963], ["Mg", 0.5098, 0.4869, 0.8558], ["Mg", 0.895, 0.1559, 0.71], ["Mg", 0.1983, 0.8049, 0.8506], ["N", 0.5737, 0.0033, 0.6861], ["O", 0.6691, 0.5907, 0.4599], ["O", 0.0891, 0.5616, 0.7262], ["Mg", 0.1676, 0.0128, 0.7169], ["O", 0.2258, 0.8695, 0.5922], ["Mg", 0.8244, 0.5012, 0.5728], ["Mg", 0.4578, 0.6427, 0.5894], ["Ta", 0.4985, 0.5298, 0.9404], ["Mg", 0.8605, 0.9658, 0.5898], ["Mg", 0.2405, 0.7626, 0.5461]]}, "structure_after_r2scan": {"lattice_angstrom": [[11.782, 0.0, 0.0], [0.0, 11.782, 0.0], [0.0, 0.0, 34.609]], "sites_fractional": [["Ga", 0.0249, 0.031, 0.4297], ["In", 0.2268, 0.2129, 0.4176], ["Ga", 0.013, 0.5343, 0.4186], ["In", 0.228, 0.7407, 0.4216], ["Ga", 0.4954, 0.0357, 0.4217], ["In", 0.7421, 0.231, 0.426], ["Ga", 0.5575, 0.4831, 0.4393], ["In", 0.7396, 0.7518, 0.4325], ["As", 0.1195, 0.3824, 0.3837], ["As", 0.3853, 0.1366, 0.3745], ["As", 0.1039, 0.8793, 0.3814], ["As", 0.3987, 0.6237, 0.3923], ["As", 0.625, 0.3738, 0.3833], ["As", 0.8956, 0.1308, 0.3845], ["As", 0.605, 0.8753, 0.3878], ["As", 0.8768, 0.6427, 0.3805], ["Ga", 0.0022, 0.2549, 0.3403], ["In", 0.2459, 0.9945, 0.3393], ["Ga", 0.9989, 0.7533, 0.3384], ["In", 0.2633, 0.5092, 0.3434], ["Ga", 0.5081, 0.2612, 0.3381], ["In", 0.7508, 0.9974, 0.3443], ["Ga", 0.4971, 0.7473, 0.3434], ["In", 0.7541, 0.5036, 0.3405], ["As", 0.1151, 0.125, 0.2979], ["As", 0.385, 0.375, 0.2979], ["As", 0.1151, 0.625, 0.2979], ["As", 0.385, 0.875, 0.2979], ["As", 0.6151, 0.125, 0.2979], ["As", 0.885, 0.375, 0.2979], ["As", 0.6151, 0.625, 0.2979], ["As", 0.885, 0.875, 0.2979], ["Ga", 0.0, 0.0, 0.2553], ["In", 0.25, 0.25, 0.2553], ["Ga", 0.0, 0.5, 0.2553], ["In", 0.25, 0.75, 0.2553], ["Ga", 0.5, 0.0, 0.2553], ["In", 0.75, 0.25, 0.2553], ["Ga", 0.5, 0.5, 0.2553], ["In", 0.75, 0.75, 0.2553], ["As", 0.1151, 0.375, 0.2128], ["As", 0.385, 0.125, 0.2128], ["As", 0.1151, 0.875, 0.2128], ["As", 0.385, 0.625, 0.2128], ["As", 0.6151, 0.375, 0.2128], ["As", 0.885, 0.125, 0.2128], ["As", 0.6151, 0.875, 0.2128], ["As", 0.885, 0.625, 0.2128], ["Ga", 0.0, 0.25, 0.1702], ["In", 0.25, 0.0, 0.1702], ["Ga", 0.0, 0.75, 0.1702], ["In", 0.25, 0.5, 0.1702], ["Ga", 0.5, 0.25, 0.1702], ["In", 0.75, 0.0, 0.1702], ["Ga", 0.5, 0.75, 0.1702], ["In", 0.75, 0.5, 0.1702], ["As", 0.1151, 0.125, 0.1277], ["As", 0.385, 0.375, 0.1277], ["As", 0.1151, 0.625, 0.1277], ["As", 0.385, 0.875, 0.1277], ["As", 0.6151, 0.125, 0.1277], ["As", 0.885, 0.375, 0.1277], ["As", 0.6151, 0.625, 0.1277], ["As", 0.885, 0.875, 0.1277], ["Ga", 0.0057, 0.9973, 0.0855], ["In", 0.257, 0.2408, 0.0839], ["Ga", 0.997, 0.5027, 0.0838], ["In", 0.2441, 0.7546, 0.0873], ["Ga", 0.5067, 0.9952, 0.0837], ["In", 0.748, 0.249, 0.0861], ["Ga", 0.4965, 0.5015, 0.0865], ["In", 0.7489, 0.7475, 0.0831], ["As", 0.1185, 0.3711, 0.0439], ["As", 0.3821, 0.1018, 0.0373], ["As", 0.1186, 0.8743, 0.0406], ["As", 0.3736, 0.6224, 0.0483], ["As", 0.6124, 0.3755, 0.0427], ["As", 0.8899, 0.1261, 0.0448], ["As", 0.6136, 0.8675, 0.0366], ["As", 0.8787, 0.6222, 0.0386], ["Ga", 0.9839, 0.2734, 0.0027], ["In", 0.2962, 0.9242, 0.9947], ["Ga", 0.0135, 0.7379, 0.9968], ["In", 0.2252, 0.5204, 0.003], ["Ga", 0.5187, 0.2258, 0.0063], ["In", 0.7856, 0.9763, 0.003], ["Ga", 0.4718, 0.7363, 0.9991], ["In", 0.7665, 0.4659, 0.9971], ["Ta", 0.7048, 0.0593, 0.6645], ["O", 0.3517, 0.8744, 0.526], ["Mg", 0.4116, 0.7703, 0.8972], ["O", 0.6666, 0.4689, 0.9455], ["Mg", 0.7047, 0.5443, 0.8142], ["Mg", 0.4034, 0.5768, 0.7689], ["N", 0.2041, 0.0534, 0.5356], ["O", 0.9875, 0.7467, 0.7608], ["O", 0.2919, 0.6356, 0.5772], ["O", 0.954, 0.987, 0.4751], ["O", 0.5342, 0.5323, 0.8023], ["Ta", 0.5765, 0.3908, 0.5996], ["N", 0.3719, 0.7946, 0.9615], ["Mg", 0.6406, 0.324, 0.9211], ["Mg", 0.5935, 0.3022, 0.684], ["N", 0.4329, 0.4514, 0.596], ["O", 0.0756, 0.8837, 0.6933], ["Mg", 0.9824, 0.1854, 0.8043], ["Mg", 0.4496, 0.201, 0.9125], ["Mg", 0.5699, 0.081, 0.4922], ["Mg", 0.7223, 0.2218, 0.7695], ["Mg", 0.515, 0.841, 0.5279], ["Mg", 0.0661, 0.9221, 0.5667], ["O", 0.5585, 0.2092, 0.9569], ["N", 0.2799, 0.1882, 0.9066], ["Mg", 0.209, 0.2107, 0.5638], ["O", 0.9411, 0.473, 0.4599], ["Mg", 0.6513, 0.328, 0.5108], ["Mg", 0.038, 0.4343, 0.563], ["Mg", 0.0633, 0.609, 0.5023], ["O", 0.9815, 0.8988, 0.6181], ["N", 0.7416, 0.2116, 0.6788], ["N", 0.897, 0.2664, 0.7571], ["Mg", 0.0324, 0.3721, 0.6411], ["Mg", 0.0765, 0.7253, 0.7071], ["O", 0.1009, 0.6394, 0.4462], ["Mg", 0.9959, 0.0213, 0.6595], ["Mg", 0.2823, 0.4724, 0.5601], ["Mg", 0.6146, 0.9603, 0.7447], ["O", 0.5006, 0.7122, 0.6415], ["O", 0.7774, 0.7282, 0.9088], ["O", 0.1702, 0.0275, 0.6498], ["Mg", 0.8415, 0.8392, 0.7133], ["Mg", 0.264, 0.0924, 0.7845], ["N", 0.0629, 0.767, 0.5324], ["O", 0.3967, 0.0653, 0.8175], ["Mg", 0.509, 0.555, 0.6693], ["Mg", 0.3145, 0.3746, 0.6383], ["O", 0.934, 0.8694, 0.9701], ["O", 0.9249, 0.5451, 0.896], ["N", 0.8239, 0.5284, 0.7678], ["Ta", 0.2236, 0.0366, 0.8986], ["Mg", 0.3216, 0.9771, 0.5723], ["O", 0.7833, 0.9423, 0.8689], ["Mg", 0.9505, 0.2141, 0.5803], ["O", 0.7591, 0.2303, 0.8991], ["O", 0.5594, 0.2014, 0.5295], ["Mg", 0.4318, 0.2868, 0.508], ["Mg", 0.7854, 0.9056, 0.5091], ["Mg", 0.0316, 0.0054, 0.9535], ["O", 0.4915, 0.6331, 0.7225], ["O", 0.9047, 0.5507, 0.5303], ["O", 0.7135, 0.0346, 0.6095], ["O", 0.1143, 0.3913, 0.9094], ["Mg", 0.0155, 0.4362, 0.8659], ["N", 0.9023, 0.3795, 0.5986], ["O", 0.4292, 0.2594, 0.7869], ["Mg", 0.6917, 0.7377, 0.5826], ["Mg", 0.08, 0.2586, 0.7359], ["Mg", 0.7001, 0.0743, 0.8943], ["O", 0.2419, 0.7095, 0.7253], ["Mg", 0.9536, 0.9691, 0.8592], ["Mg", 0.7568, 0.5594, 0.9051], ["O", 0.6373, 0.3366, 0.7369], ["Mg", 0.1646, 0.3514, 0.5013], ["Ta", 0.1875, 0.8705, 0.6483], ["Mg", 0.8182, 0.8736, 0.9267], ["Mg", 0.6842, 0.7884, 0.8653], ["Ta", 0.2221, 0.481, 0.7097], ["N", 0.7275, 0.8326, 0.7596], ["N", 0.8342, 0.9914, 0.6871], ["O", 0.928, 0.3194, 0.8385], ["N", 0.5606, 0.6935, 0.5505], ["Ta", 0.269, 0.9897, 0.4888], ["Mg", 0.1031, 0.229, 0.9163], ["Mg", 0.4369, 0.9094, 0.8273], ["Mg", 0.5782, 0.7405, 0.7527], ["N", 0.153, 0.0996, 0.455], ["Mg", 0.0273, 0.8852, 0.7901], ["O", 0.3009, 0.1044, 0.7279], ["Mg", 0.9187, 0.5664, 0.7198], ["Mg", 0.9483, 0.7425, 0.6332], ["Mg", 0.8535, 0.2035, 0.9433], ["O", 0.6641, 0.4418, 0.5539], ["Mg", 0.2361, 0.5705, 0.8465], ["Mg", 0.3719, 0.706, 0.6871], ["N", 0.3305, 0.8699, 0.6731], ["O", 0.5532, 0.1347, 0.8732], ["O", 0.8827, 0.6953, 0.6846], ["Mg", 0.159, 0.1868, 0.657], ["O", 0.5665, 0.2327, 0.6098], ["Mg", 0.1, 0.6274, 0.781], ["O", 0.2955, 0.9171, 0.8689], ["N", 0.3153, 0.4353, 0.7524], ["N", 0.1668, 0.3404, 0.6892], ["N", 0.4105, 0.0481, 0.4688], ["O", 0.327, 0.4338, 0.8499], ["O", 0.1529, 0.4966, 0.5243], ["N", 0.892, 0.3642, 0.9707], ["O", 0.6272, 0.105, 0.4404], ["Mg", 0.7877, 0.5684, 0.6544], ["O", 0.6844, 0.4652, 0.8649], ["N", 0.8465, 0.758, 0.4805], ["O", 0.0053, 0.1957, 0.6345], ["O", 0.1951, 0.9791, 0.9492], ["Mg", 0.7703, 0.959, 0.8041], ["O", 0.1133, 0.7096, 0.6481], ["Ta", 0.5309, 0.1561, 0.8181], ["O", 0.785, 0.0341, 0.9449], ["Mg", 0.8076, 0.3334, 0.6444], ["O", 0.0197, 0.8152, 0.8476], ["O", 0.7772, 0.6877, 0.8327], ["Mg", 0.0366, 0.1052, 0.5111], ["O", 0.0477, 0.1219, 0.7076], ["O", 0.4572, 0.012, 0.602], ["Mg", 0.9198, 0.3493, 0.4962], ["N", 0.6438, 0.4537, 0.6467], ["N", 0.3177, 0.5399, 0.669], ["O", 0.5293, 0.8346, 0.8641], ["Mg", 0.4047, 0.9822, 0.7124], ["O", 0.6285, 0.9628, 0.5233], ["N", 0.1002, 0.6259, 0.9714], ["Mg", 0.5765, 0.5608, 0.5159], ["O", 0.6387, 0.2913, 0.8155], ["Mg", 0.9102, 0.6936, 0.8684], ["O", 0.9308, 0.0186, 0.8059], ["N", 0.1865, 0.9339, 0.7748], ["Mg", 0.484, 0.8876, 0.643], ["Mg", 0.5401, 0.3829, 0.7773], ["Mg", 0.4254, 0.1617, 0.6323], ["Mg", 0.0086, 0.4919, 0.9427], ["Mg", 0.9026, 0.7196, 0.5434], ["O", 0.4313, 0.2792, 0.6757], ["Mg", 0.2887, 0.3845, 0.9048], ["Mg", 0.7668, 0.3237, 0.8528], ["Ta", 0.2866, 0.8083, 0.7662], ["N", 0.5169, 0.4189, 0.4852], ["N", 0.0393, 0.2743, 0.53], ["Mg", 0.2448, 0.67, 0.9419], ["O", 0.2767, 0.2194, 0.6158], ["O", 0.0818, 0.5129, 0.821], ["Mg", 0.9379, 0.4174, 0.7916], ["O", 0.5526, 0.618, 0.9795], ["O", 0.1945, 0.8603, 0.4662], ["O", 0.8022, 0.8384, 0.5605], ["O", 0.9491, 0.054, 0.5575], ["O", 0.0139, 0.1699, 0.961], ["O", 0.82, 0.6469, 0.6053], ["Mg", 0.8315, 0.703, 0.7802], ["N", 0.4445, 0.8626, 0.7639], ["Mg", 0.355, 0.2639, 0.7254], ["O", 0.2944, 0.3165, 0.5317], ["Mg", 0.2093, 0.594, 0.6238], ["Mg", 0.8261, 0.5805, 0.4799], ["O", 0.1542, 0.2264, 0.7887], ["O", 0.779, 0.286, 0.4809], ["O", 0.157, 0.4423, 0.6063], ["O", 0.8752, 0.4474, 0.6821], ["O", 0.4837, 0.3738, 0.9076], ["Mg", 0.5905, 0.0879, 0.5739], ["N", 0.0671, 0.0619, 0.8901], ["N", 0.3335, 0.5038, 0.9531], ["O", 0.2538, 0.6869, 0.8875], ["N", 0.2599, 0.6964, 0.8054], ["Mg", 0.2779, 0.3454, 0.803], ["Mg", 0.792, 0.3916, 0.7291], ["N", 0.6403, 0.0723, 0.7894], ["Mg", 0.0169, 0.8294, 0.4795], ["O", 0.4901, 0.6109, 0.8973], ["Mg", 0.502, 0.4782, 0.8569], ["Mg", 0.8858, 0.1536, 0.7105], ["Mg", 0.1877, 0.7969, 0.8523], ["N", 0.5639, 0.9979, 0.6878], ["O", 0.6654, 0.5904, 0.459], ["O", 0.0818, 0.5579, 0.7276], ["Mg", 0.1581, 0.0087, 0.7193], ["O", 0.2147, 0.8678, 0.5932], ["Mg", 0.8133, 0.5007, 0.574], ["Mg", 0.4503, 0.6406, 0.5913], ["Ta", 0.4916, 0.5216, 0.941], ["Mg", 0.8509, 0.9651, 0.5902], ["Mg", 0.2305, 0.7591, 0.548]]}, "definitions": "The barrier for holes is the channel's valence edge less the insulator's, and that for electrons is the insulator's conduction edge less the channel's. By our own rule, the glass's valence edge passes over one filled level for every 20 anions, which in oxides usually puts it 0.2 to 0.7 eV under the highest, and with nitrogen can put it further. Its conduction edge passes over up to as many empty levels that are spread over fewer than ten atoms.", "run_times": ["r²SCAN and HSE06 on the channel's crystal in our DFT code (8 atoms): 279 s on 16 vCPUs (AMD EPYC).", "melt, quench and vibrations of the glass with PET-MAD, 6 runs (140 atoms): 1,659 to 4,506 s each on 4 vCPUs (AMD EPYC, Intel Xeon).", "r²SCAN relaxation of the glass in our DFT code, 6 runs (140 atoms): 149 to 463 s each on 16 vCPUs (AMD EPYC, Intel Xeon).", "levels of the glass in our DFT code, once with HSE06 and twice with dielectric-dependent PBE0, 6 runs (140 atoms): 396 to 1,969 s each on 16 vCPUs (AMD EPYC, Intel Xeon).", "melt and quench of the insulator on the channel with PET-MAD, 10 runs (280 atoms): 936 to 1,945 s each on 16 vCPUs (AMD EPYC, Intel Xeon).", "r²SCAN relaxation of the stack in our DFT code, 10 runs (280 atoms): 390 to 1,287 s each on 16 vCPUs (AMD EPYC, Intel Xeon)."]}